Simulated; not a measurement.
{"formula": "CeZn3", "space_group": "Pnma", "property": "magnetic moments under pressure", "method": {"name": "r²SCAN, from cells of slightly less and more volume with the shape and atoms relaxed, at 0 K", "program": "dft", "known_error": "In our tests of r²SCAN on three strongly magnetic metals, the net moment's fall with pressure was within 12% of the measured one in two of them, but three times too small in YFe₂, and in 29 crystals whose d ln m/d ln V was 1 or more, another meta-GGA found no magnetic order in half, and typically differed by a factor of two in the rest."}, "notes": ["The remaining notes are on the crystal's structure and ground state.", "r²SCAN leaves the 4f electron of trivalent Ce at the Fermi level, which can make an insulator a metal. A partly filled 4f shell has several states in r²SCAN, and a calculation can end in one that is up to 0.1 eV per atom above the lowest.", "r²SCAN can give a metal moments that are too large, or that the real one lacks, and can choose the wrong order."], "values": {"log_moment_slope_with_log_volume": 0.83, "hydrostatic_bulk_modulus_GPa": 62.2}, "structure": {"cell": {"a": 6.559, "b": 4.57, "c": 10.289}, "sites": [["Ce", "4c", 0.2417, 0.25, 0.1516], ["Zn", "4c", 0.0704, 0.25, 0.8627], ["Zn", "4c", 0.2592, 0.25, 0.4531], ["Zn", "4c", 0.4498, 0.25, 0.8773]], "relaxed_in": "r²SCAN", "starting_structure": "a calculated one from the Materials Project"}, "ground_state": {"method": "r²SCAN", "program": "dft", "energy_above_hull_meV_per_atom": 6, "magnetic_order": "antiferromagnetic"}, "notes_on_the_results": {"notes": ["With 2% less and more volume (steps of 0.02 in ln V), and the shape and atoms relaxed, in the same magnetic order, the pressure changes by +1.31 and −1.18 GPa, which is a bulk modulus of 62.2 GPa. Each 1% of volume changes a by 0.46%, b by 0.25% and c by 0.29%.", "The integral of the spin density's size, which is 0.30 μB per atom, changes by −1.96% when squeezed and by +1.35% when stretched, so d ln m/d ln V is 0.83."]}, "run_times": {"this_property": ["r²SCAN relaxation in a fixed cell, 8 runs (32 atoms, 144 k-points, spin-polarised): from 11 min (2 steps) to 27 min (7 steps) on 16 vCPUs (AMD EPYC), summing to 2.4 h.", "r²SCAN relaxation in a fixed cell (32 atoms, 144 k-points, spin-polarised, 5 steps): 39 min on 32 vCPUs (AMD EPYC).", "r²SCAN relaxation in a fixed cell, with its SCF unconverged (32 atoms, 144 k-points, spin-polarised): 11 min on 16 vCPUs (AMD EPYC).", "Together these used 62 vCPU-hours."]}}